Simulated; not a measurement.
{"formula": "VOs", "space_group": "Pm-3m", "property": "surface energy and work function", "of": {"face": "(1 1 1)", "termination": "half a plane of Os, with V at 0.87 Å beneath it as cut"}, "method": {"name": "r²SCAN on a slab", "program": "dft", "known_error": "In our r²SCAN tests on four faces of Fe and Ni, work functions were 0.25 to 1.0 eV too low, and Fe's mean surface energy matched measurement; other magnets' are untested."}, "notes": ["The slab was started in the crystal's magnetic order, and no other was tried at the face.", "The surface stress is rough: in our test on one face of a metal, it went from 0.8 to 1.9 N/m with the mesh and the thickness.", "The moments are sizes, for each element's outermost atoms, however deep those lie. Each is within a sphere whose radius is about 0.4 of its atom's shortest bond, so a change in that bond at the face changes the value by that alone.", "The cut leaves half of one plane on each side, and a face that ends in a whole plane can have very different values.", "The cut breaks 38.2 V–Os (2.61 Å), 19.1 Os–Os (3.01 Å) and 19.1 V–V (3.01 Å) bonds per nm², for the two new faces together.", "The slab is bare and stoichiometric. A learned potential (PET-OMat) chose its cut and starting positions, from which r²SCAN relaxed it. A reconstruction may have been missed, and no other thickness was tried.", "The values leave out spin–orbit coupling.", "The remaining notes are on the crystal's structure and ground state.", "r²SCAN can give a metal moments that are too large, or that the real one lacks, and can choose the wrong order."], "values": {"surface_energy_J_per_m2": 3.24, "work_function_eV": 4.31, "tensile_surface_stress_averaged_over_directions_N_per_m": 1.9, "outer_atoms_move_out_from_slab_middle_A": {"Os": -0.38}, "moment_within_spheres_of_topmost_atoms_μB": {"V": 1.04}, "their_moment_within_spheres_in_the_crystal_μB": {"V": 0.82}}, "structure": {"cell": {"a": 3.009}, "sites": [["V", "1a", 0, 0, 0], ["Os", "1b", 0.5, 0.5, 0.5]], "relaxed_in": "r²SCAN", "starting_structure": "a calculated one from the Materials Project", "slab": {"atoms": 28, "thickness_A": 12.2, "surface_cell": {"a": 4.26, "b": 7.37, "gamma": 90.0}}}, "ground_state": {"method": "r²SCAN", "program": "dft", "energy_above_hull_meV_per_atom": 13, "magnetic_order": "ferromagnetic"}, "notes_on_the_results": {"notes": ["Another cut of this face gives 3.21 J/m², as the mean of its two sides."]}, "run_times": {"this_property": ["The learned potential PET-OMat, first guess at the structure, which DFT may not use (2 atoms): 9 s on 4 vCPUs (AMD EPYC).", "The learned potential PET-OMat, screening and relaxations of candidate slabs, 3 runs (at most 96 atoms): from 28 s (1 face) to 35 s (7 faces) on 16 vCPUs (AMD EPYC), summing to 92 s.", "r²SCAN relaxation in a fixed cell, 3 runs (spin-polarised, cell with vacuum): from 22 s (10 atoms, 144 k-points, 5 steps) to 46 s (14 atoms, 108 k-points, 5 steps) on 16 vCPUs (AMD EPYC), summing to 97 s.", "r²SCAN relaxation in a fixed cell (14 atoms, 108 k-points, spin-polarised, cell with vacuum, 5 steps): 66 s on 4 vCPUs (AMD EPYC 9R45).", "r²SCAN single point, 6 runs (spin-polarised): from 15 s (2 atoms, 7,128 k-points) to 2.4 min (14 atoms, 234 k-points, cell with vacuum) on 4 vCPUs, summing to 5.4 min.", "r²SCAN relaxation in a fixed cell, 2 runs (spin-polarised, cell with vacuum): 28 s (20 atoms, 81 k-points, 6 steps) and 1.7 min (28 atoms, 45 k-points, 7 steps) on 16 vCPUs (AMD EPYC).", "r²SCAN single point, 2 runs (spin-polarised, cell with vacuum): 37 s (20 atoms, 169 k-points) and 95 s (28 atoms, 104 k-points) on 16 vCPUs (AMD EPYC).", "r²SCAN single point, 2 runs (4 atoms, spin-polarised): 17 s (3,718 k-points) and 82 s (3,952 k-points) on 4 vCPUs (AMD EPYC).", "Together these used 2.5 vCPU-hours.", "These runs were for 5 cuts of its faces together."]}}